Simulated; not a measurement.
{"series": "on several surfaces: AlMe₃ monomer binds at X–H and loses Me as CH₄", "what_changes": "the surface", "about": "These values are gathered from the members' own records, and the series may have further members that aren't given here. A pair of members is compared in the methods that have both. The methods disagree on it if two put it in opposite orders, each by more than any stated margin, and it's otherwise too close to tell if one is within that margin. Signs are counted likewise. A percentage is null where the mean size is within the margin. Agreement between methods doesn't show that they're right.", "quantities": [{"quantity": "the barrier from the lowest earlier minimum on the surface to the saddle, in eV", "methods_and_checks": [{"for": ["4H-SiC(0001), with one H on each top Si atom", "Si(110), with one H on each top Si atom", "Si(111), with one H on each top Si atom"], "about": "Plane-wave PAW DFT on slabs in VASP 6.6.1, with no zero-point terms. A learned potential proposed the structures, r²SCAN+rVV10 converged them, and any other method is a single point on those. This sort of step hasn't been checked against measurements. Where 17 of our saddles' energies from the gas were set against experiments, mostly for small molecules on silicon and metals, r²SCAN+rVV10 was off by 0.38 eV on average (70% of their mean size), and too low in 16. On the same structures the error was 0.30 eV (55%) in rev-vdW-DF2, 0.28 eV (51%) in RPBE. These checks, and any counts of repeated searches, are from calculations in our DFT code, another code. On our DFT code's structures for 81 cases, VASP's barriers and energies differed from that code's by a mean 0.016 eV in r²SCAN+rVV10 (1.4% of their mean size), by 0.009 eV or less in HSE06-D3(BJ) and RPBE (under 1%), and by 0.031 eV in rev-vdW-DF2 (3%). In the 38 quickest of 64 cases that were repeated whole, r²SCAN+rVV10's values differed by a median 0.013 eV (1%). But three of those searches ended with another path or site, and had values up to fourfold, or 1.5 eV, apart. RPBE has no dispersion term, so can put a state that dispersion binds, as it does a large adsorbed molecule, far too high. The methods' agreement is therefore also counted without it. A value “on a cluster” is a hybrid's on the slab, corrected to the named method on a cluster that is cut from it, and so isn't independent of that hybrid's."}, {"for": ["4H-SiC(0001), with one OH on each top Si atom", "Si(100)-(2×1), with one NH₂ and one H on each dimer, and every NH₂ on the same side of the row", "Si(100)-(2×1), with one OH and one H on each dimer, and every OH on the same side of the row", "Si(111), with one OH on each top Si atom", "amorphous SiO₂ with 4.1 OH per nm²", "α-cristobalite SiO₂(101) with 2.4 OSiMe₃ and 2.4 OH per nm²", "α-cristobalite SiO₂(101) with 4.9 NH₂ per nm²", "β-Si₃N₄(0001) with 6.0 OH and 6.0 NH per nm²", "β-Si₃N₄(10-10) with 4.5 NH₂ and 4.5 NH per nm²"], "about": "Plane-wave PAW DFT on slabs in VASP 6.6.1, with no zero-point terms. A learned potential proposed the structures, r²SCAN+rVV10 converged them, and any other method is a single point on those. This sort of step missed our check against measurements. Against 4 measured apparent activation energies, of silanes with silica's OH and of water with Al–CH₃, with zero-point terms added, r²SCAN+rVV10 was off by 0.27 eV on average (31% of their mean size), and too low in 2. On the same structures the error was 0.26 eV (30%) in HSE06-D3(BJ), 0.28 eV (33%) in rev-vdW-DF2, 0.48 eV (56%) in RPBE. Of 5 differences over 0.3 eV between those cases, r²SCAN+rVV10 had the right sign in 3, and was off by 0.45 eV (55%) on average. One reference was measured in supercritical CO₂, and one is our slope through two measured rates. No barrier of a metal precursor, or on a nitride, was checked. As a rough test of energies, one molecule's ligand exchanges in r²SCAN+rVV10 released this share of a whole cycle's measured heat, which includes the film's condensation: 72% for Al₂O₃. These checks, and any counts of repeated searches, are from calculations in our DFT code, another code. On our DFT code's structures for 81 cases, VASP's barriers and energies differed from that code's by a mean 0.016 eV in r²SCAN+rVV10 (1.4% of their mean size), by 0.009 eV or less in HSE06-D3(BJ) and RPBE (under 1%), and by 0.031 eV in rev-vdW-DF2 (3%). In the 38 quickest of 64 cases that were repeated whole, r²SCAN+rVV10's values differed by a median 0.013 eV (1%). But three of those searches ended with another path or site, and had values up to fourfold, or 1.5 eV, apart. RPBE has no dispersion term, so can put a state that dispersion binds, as it does a large adsorbed molecule, far too high. The methods' agreement is therefore also counted without it. A value “on a cluster” is a hybrid's on the slab, corrected to the named method on a cluster that is cut from it, and so isn't independent of that hybrid's."}, {"for": ["AlN(10-10), with one OH on each top Al and one H on each top N", "GaN(10-10), with one NH₂ on each top Ga and one H on each top N", "aminated monoclinic HfO₂(001), with 3.8 bridging NH₂ and 3.8 bridging OH per nm²", "amorphous Si₃N₄ with 4.3 NH₂ and 4.3 NH per nm²", "chlorinated α-Al₂O₃(0001), with 5.1 terminal Cl and 5.1 bridging OH per nm²", "hydroxylated bixbyite In₂O₃(111), with 3.4 bridging OH per nm²", "hydroxylated monoclinic HfO₂(001), with 7.6 bridging OH per nm²", "hydroxylated wurtzite ZnO(0001), with 5.6 bridging OH per nm²", "hydroxylated α-Al₂O₃(0001), with 5.1 terminal OH and 5.1 bridging OH per nm²"], "about": "Plane-wave PAW DFT on slabs in VASP 6.6.1, with no zero-point terms. A learned potential proposed the structures, r²SCAN+rVV10 converged them, and any other method is a single point on those. This sort of step missed our check against measurements. Against 4 measured apparent activation energies, of silanes with silica's OH and of water with Al–CH₃, with zero-point terms added, r²SCAN+rVV10 was off by 0.27 eV on average (31% of their mean size), and too low in 2. On the same structures the error was 0.26 eV (30%) in HSE06-D3(BJ), 0.28 eV (33%) in rev-vdW-DF2, 0.48 eV (56%) in RPBE. Of 5 differences over 0.3 eV between those cases, r²SCAN+rVV10 had the right sign in 3, and was off by 0.45 eV (55%) on average. One reference was measured in supercritical CO₂, and one is our slope through two measured rates. No barrier of a metal precursor, or on a nitride, was checked. As a rough test of energies, one molecule's ligand exchanges in r²SCAN+rVV10 released this share of a whole cycle's measured heat, which includes the film's condensation: 72% for Al₂O₃. These checks, and any counts of repeated searches, are from calculations in our DFT code, another code. On our DFT code's structures for 81 cases, VASP's barriers and energies differed from that code's by a mean 0.016 eV in r²SCAN+rVV10 (1.4% of their mean size), by 0.009 eV or less in HSE06-D3(BJ) and RPBE (under 1%), and by 0.031 eV in rev-vdW-DF2 (3%). In the 38 quickest of 64 cases that were repeated whole, r²SCAN+rVV10's values differed by a median 0.013 eV (1%). But three of those searches ended with another path or site, and had values up to fourfold, or 1.5 eV, apart. RPBE has no dispersion term, so can put a state that dispersion binds, as it does a large adsorbed molecule, far too high. The methods' agreement is therefore also counted without it."}], "members": [{"member": "4H-SiC(0001), with one H on each top Si atom", "r²SCAN+rVV10": 1.56, "CCSD(T) on a cluster": 1.86, "HSE06-D3(BJ)": 1.6, "rev-vdW-DF2": 1.51, "RPBE": 1.81, "ωB97M-V on a cluster": 1.92}, {"member": "4H-SiC(0001), with one OH on each top Si atom", "note": "Its own record lists a doubt.", "r²SCAN+rVV10": 0.47, "CCSD(T) on a cluster": 0.65, "HSE06-D3(BJ)": 0.55, "rev-vdW-DF2": 0.41, "RPBE": 0.53, "ωB97M-V on a cluster": 0.63}, {"member": "AlN(10-10), with one OH on each top Al and one H on each top N", "r²SCAN+rVV10": 0.65, "HSE06-D3(BJ)": 0.69, "rev-vdW-DF2": 0.62, "RPBE": 0.59}, {"member": "GaN(10-10), with one NH₂ on each top Ga and one H on each top N", "r²SCAN+rVV10": 1.16, "HSE06-D3(BJ)": 1.22, "rev-vdW-DF2": 1.1, "RPBE": 1.07}, {"member": "Si(100)-(2×1), with one NH₂ and one H on each dimer, and every NH₂ on the same side of the row", "r²SCAN+rVV10": 1.06, "CCSD(T) on a cluster": 1.3, "HSE06-D3(BJ)": 1.13, "rev-vdW-DF2": 1.02, "RPBE": 0.95, "ωB97M-V on a cluster": 1.27}, {"member": "Si(100)-(2×1), with one OH and one H on each dimer, and every OH on the same side of the row", "r²SCAN+rVV10": 0.67, "CCSD(T) on a cluster": 0.82, "HSE06-D3(BJ)": 0.68, "rev-vdW-DF2": 0.63, "RPBE": 0.4, "ωB97M-V on a cluster": 0.82}, {"member": "Si(110), with one H on each top Si atom", "r²SCAN+rVV10": 1.06, "CCSD(T) on a cluster": 1.41, "HSE06-D3(BJ)": 1.12, "rev-vdW-DF2": 1.05, "RPBE": 1.19, "ωB97M-V on a cluster": 1.42}, {"member": "Si(111), with one H on each top Si atom", "r²SCAN+rVV10": 0.96, "CCSD(T) on a cluster": 1.3, "HSE06-D3(BJ)": 1.03, "rev-vdW-DF2": 0.95, "RPBE": 1.17, "ωB97M-V on a cluster": 1.34}, {"member": "Si(111), with one OH on each top Si atom", "note": "Its own record lists a doubt.", "r²SCAN+rVV10": 0.48, "CCSD(T) on a cluster": 0.61, "HSE06-D3(BJ)": 0.46, "rev-vdW-DF2": 0.47, "RPBE": 0.3, "ωB97M-V on a cluster": 0.61}, {"member": "aminated monoclinic HfO₂(001), with 3.8 bridging NH₂ and 3.8 bridging OH per nm²", "r²SCAN+rVV10": 1.05, "HSE06-D3(BJ)": 1.13, "rev-vdW-DF2": 0.98, "RPBE": 0.98}, {"member": "amorphous SiO₂ with 4.1 OH per nm²", "note": "It lies at whichever site of one amorphous patch its own search chose, so a difference from another member can be that of their sites.", "r²SCAN+rVV10": 0.22, "CCSD(T) on a cluster": 0.36, "HSE06-D3(BJ)": 0.21, "rev-vdW-DF2": 0.14, "RPBE": 0.38, "ωB97M-V on a cluster": 0.31}, {"member": "amorphous Si₃N₄ with 4.3 NH₂ and 4.3 NH per nm²", "note": "It lies at whichever site of one amorphous patch its own search chose, so a difference from another member can be that of their sites.", "r²SCAN+rVV10": 1.0, "HSE06-D3(BJ)": 1.1, "rev-vdW-DF2": 0.96, "RPBE": 0.94}, {"member": "chlorinated α-Al₂O₃(0001), with 5.1 terminal Cl and 5.1 bridging OH per nm²", "r²SCAN+rVV10": 1.25, "HSE06-D3(BJ)": 1.26, "rev-vdW-DF2": 1.23, "RPBE": 2.36}, {"member": "hydroxylated bixbyite In₂O₃(111), with 3.4 bridging OH per nm²", "note": "Its value was withheld."}, {"member": "hydroxylated monoclinic HfO₂(001), with 7.6 bridging OH per nm²", "r²SCAN+rVV10": 0.5, "HSE06-D3(BJ)": 0.54, "rev-vdW-DF2": 0.41, "RPBE": 0.29}, {"member": "hydroxylated wurtzite ZnO(0001), with 5.6 bridging OH per nm²", "note": "Its value was withheld."}, {"member": "hydroxylated α-Al₂O₃(0001), with 5.1 terminal OH and 5.1 bridging OH per nm²", "note": "Its own record lists a doubt.", "r²SCAN+rVV10": 0.59, "HSE06-D3(BJ)": 0.63, "rev-vdW-DF2": 0.55, "RPBE": 0.77}, {"member": "α-cristobalite SiO₂(101) with 2.4 OSiMe₃ and 2.4 OH per nm²", "note": "Its own record lists a doubt.", "r²SCAN+rVV10": 0.49, "CCSD(T) on a cluster": 0.67, "HSE06-D3(BJ)": 0.52, "rev-vdW-DF2": 0.46, "RPBE": 0.43, "ωB97M-V on a cluster": 0.64}, {"member": "α-cristobalite SiO₂(101) with 4.9 NH₂ per nm²", "r²SCAN+rVV10": 1.19, "CCSD(T) on a cluster": 1.41, "HSE06-D3(BJ)": 1.26, "rev-vdW-DF2": 1.17, "RPBE": 1.18, "ωB97M-V on a cluster": 1.4}, {"member": "β-Si₃N₄(0001) with 6.0 OH and 6.0 NH per nm²", "r²SCAN+rVV10": 0.63, "CCSD(T) on a cluster": 0.79, "HSE06-D3(BJ)": 0.66, "rev-vdW-DF2": 0.58, "RPBE": 0.54, "ωB97M-V on a cluster": 0.76}, {"member": "β-Si₃N₄(10-10) with 4.5 NH₂ and 4.5 NH per nm²", "r²SCAN+rVV10": 1.0, "HSE06-D3(BJ)": 1.06, "rev-vdW-DF2": 0.99, "RPBE": 1.07, "ωB97M-V on a cluster": 1.15}], "agreement": {"margin": 0.03, "all methods but CCSD(T) on a cluster and RPBE and ωB97M-V on a cluster": {"on_each_member's_sign": {"agree": 19, "disagree": 0}, "on_each_pair's_order": {"agree": 147, "disagree": 2, "too_close_to_tell": 22}}, "all methods": {"on_each_member's_sign": {"agree": 19, "disagree": 0}, "on_each_pair's_order": {"agree": 131, "disagree": 20, "too_close_to_tell": 20}}, "HSE06-D3(BJ) against r²SCAN+rVV10": {"on_each_member's_sign": {"agree": 19, "disagree": 0}, "on_each_pair's_order": {"agree": 151, "disagree": 0, "too_close_to_tell": 20}, "mean_difference": 0.0453, "mean_absolute_difference_as_percent_of_the_mean_size": 5.8, "mean_absolute_difference_in_changes_between_members_as_percent_of_their_mean_size": 9.1}, "rev-vdW-DF2 against r²SCAN+rVV10": {"on_each_member's_sign": {"agree": 19, "disagree": 0}, "on_each_pair's_order": {"agree": 152, "disagree": 0, "too_close_to_tell": 19}, "mean_difference": -0.04, "mean_absolute_difference_as_percent_of_the_mean_size": 4.8, "mean_absolute_difference_in_changes_between_members_as_percent_of_their_mean_size": 7.0}, "RPBE against r²SCAN+rVV10": {"on_each_member's_sign": {"agree": 19, "disagree": 0}, "on_each_pair's_order": {"agree": 134, "disagree": 16, "too_close_to_tell": 21}, "mean_difference": 0.0505, "mean_absolute_difference_as_percent_of_the_mean_size": 21.1, "mean_absolute_difference_in_changes_between_members_as_percent_of_their_mean_size": 68.3}, "ωB97M-V on a cluster against r²SCAN+rVV10": {"on_each_member's_sign": {"agree": 12, "disagree": 0}, "on_each_pair's_order": {"agree": 59, "disagree": 2, "too_close_to_tell": 5}, "mean_difference": 0.207, "mean_absolute_difference_as_percent_of_the_mean_size": 25.3, "mean_absolute_difference_in_changes_between_members_as_percent_of_their_mean_size": 24.9}, "CCSD(T) on a cluster against r²SCAN+rVV10": {"on_each_member's_sign": {"agree": 11, "disagree": 0}, "on_each_pair's_order": {"agree": 48, "disagree": 0, "too_close_to_tell": 7}, "mean_difference": 0.217, "mean_absolute_difference_as_percent_of_the_mean_size": 27.2, "mean_absolute_difference_in_changes_between_members_as_percent_of_their_mean_size": 19.9}}}, {"quantity": "the largest rise on the whole way from the reactants to the products, any desorption included, in eV", "methods_and_checks": [{"for": ["4H-SiC(0001), with one H on each top Si atom", "Si(110), with one H on each top Si atom", "Si(111), with one H on each top Si atom"], "about": "Plane-wave PAW DFT on slabs in VASP 6.6.1, with no zero-point terms. A learned potential proposed the structures, r²SCAN+rVV10 converged them, and any other method is a single point on those. This sort of step hasn't been checked against measurements. Where 17 of our saddles' energies from the gas were set against experiments, mostly for small molecules on silicon and metals, r²SCAN+rVV10 was off by 0.38 eV on average (70% of their mean size), and too low in 16. On the same structures the error was 0.30 eV (55%) in rev-vdW-DF2, 0.28 eV (51%) in RPBE. These checks, and any counts of repeated searches, are from calculations in our DFT code, another code. On our DFT code's structures for 81 cases, VASP's barriers and energies differed from that code's by a mean 0.016 eV in r²SCAN+rVV10 (1.4% of their mean size), by 0.009 eV or less in HSE06-D3(BJ) and RPBE (under 1%), and by 0.031 eV in rev-vdW-DF2 (3%). In the 38 quickest of 64 cases that were repeated whole, r²SCAN+rVV10's values differed by a median 0.013 eV (1%). But three of those searches ended with another path or site, and had values up to fourfold, or 1.5 eV, apart. RPBE has no dispersion term, so can put a state that dispersion binds, as it does a large adsorbed molecule, far too high. The methods' agreement is therefore also counted without it. A value “on a cluster” is a hybrid's on the slab, corrected to the named method on a cluster that is cut from it, and so isn't independent of that hybrid's."}, {"for": ["4H-SiC(0001), with one OH on each top Si atom", "Si(100)-(2×1), with one NH₂ and one H on each dimer, and every NH₂ on the same side of the row", "Si(100)-(2×1), with one OH and one H on each dimer, and every OH on the same side of the row", "Si(111), with one OH on each top Si atom", "amorphous SiO₂ with 4.1 OH per nm²", "α-cristobalite SiO₂(101) with 2.4 OSiMe₃ and 2.4 OH per nm²", "α-cristobalite SiO₂(101) with 4.9 NH₂ per nm²", "β-Si₃N₄(0001) with 6.0 OH and 6.0 NH per nm²", "β-Si₃N₄(10-10) with 4.5 NH₂ and 4.5 NH per nm²"], "about": "Plane-wave PAW DFT on slabs in VASP 6.6.1, with no zero-point terms. A learned potential proposed the structures, r²SCAN+rVV10 converged them, and any other method is a single point on those. This sort of step missed our check against measurements. Against 4 measured apparent activation energies, of silanes with silica's OH and of water with Al–CH₃, with zero-point terms added, r²SCAN+rVV10 was off by 0.27 eV on average (31% of their mean size), and too low in 2. On the same structures the error was 0.26 eV (30%) in HSE06-D3(BJ), 0.28 eV (33%) in rev-vdW-DF2, 0.48 eV (56%) in RPBE. Of 5 differences over 0.3 eV between those cases, r²SCAN+rVV10 had the right sign in 3, and was off by 0.45 eV (55%) on average. One reference was measured in supercritical CO₂, and one is our slope through two measured rates. No barrier of a metal precursor, or on a nitride, was checked. As a rough test of energies, one molecule's ligand exchanges in r²SCAN+rVV10 released this share of a whole cycle's measured heat, which includes the film's condensation: 72% for Al₂O₃. These checks, and any counts of repeated searches, are from calculations in our DFT code, another code. On our DFT code's structures for 81 cases, VASP's barriers and energies differed from that code's by a mean 0.016 eV in r²SCAN+rVV10 (1.4% of their mean size), by 0.009 eV or less in HSE06-D3(BJ) and RPBE (under 1%), and by 0.031 eV in rev-vdW-DF2 (3%). In the 38 quickest of 64 cases that were repeated whole, r²SCAN+rVV10's values differed by a median 0.013 eV (1%). But three of those searches ended with another path or site, and had values up to fourfold, or 1.5 eV, apart. RPBE has no dispersion term, so can put a state that dispersion binds, as it does a large adsorbed molecule, far too high. The methods' agreement is therefore also counted without it. A value “on a cluster” is a hybrid's on the slab, corrected to the named method on a cluster that is cut from it, and so isn't independent of that hybrid's."}, {"for": ["AlN(10-10), with one OH on each top Al and one H on each top N", "GaN(10-10), with one NH₂ on each top Ga and one H on each top N", "aminated monoclinic HfO₂(001), with 3.8 bridging NH₂ and 3.8 bridging OH per nm²", "amorphous Si₃N₄ with 4.3 NH₂ and 4.3 NH per nm²", "chlorinated α-Al₂O₃(0001), with 5.1 terminal Cl and 5.1 bridging OH per nm²", "hydroxylated bixbyite In₂O₃(111), with 3.4 bridging OH per nm²", "hydroxylated monoclinic HfO₂(001), with 7.6 bridging OH per nm²", "hydroxylated wurtzite ZnO(0001), with 5.6 bridging OH per nm²", "hydroxylated α-Al₂O₃(0001), with 5.1 terminal OH and 5.1 bridging OH per nm²"], "about": "Plane-wave PAW DFT on slabs in VASP 6.6.1, with no zero-point terms. A learned potential proposed the structures, r²SCAN+rVV10 converged them, and any other method is a single point on those. This sort of step missed our check against measurements. Against 4 measured apparent activation energies, of silanes with silica's OH and of water with Al–CH₃, with zero-point terms added, r²SCAN+rVV10 was off by 0.27 eV on average (31% of their mean size), and too low in 2. On the same structures the error was 0.26 eV (30%) in HSE06-D3(BJ), 0.28 eV (33%) in rev-vdW-DF2, 0.48 eV (56%) in RPBE. Of 5 differences over 0.3 eV between those cases, r²SCAN+rVV10 had the right sign in 3, and was off by 0.45 eV (55%) on average. One reference was measured in supercritical CO₂, and one is our slope through two measured rates. No barrier of a metal precursor, or on a nitride, was checked. As a rough test of energies, one molecule's ligand exchanges in r²SCAN+rVV10 released this share of a whole cycle's measured heat, which includes the film's condensation: 72% for Al₂O₃. These checks, and any counts of repeated searches, are from calculations in our DFT code, another code. On our DFT code's structures for 81 cases, VASP's barriers and energies differed from that code's by a mean 0.016 eV in r²SCAN+rVV10 (1.4% of their mean size), by 0.009 eV or less in HSE06-D3(BJ) and RPBE (under 1%), and by 0.031 eV in rev-vdW-DF2 (3%). In the 38 quickest of 64 cases that were repeated whole, r²SCAN+rVV10's values differed by a median 0.013 eV (1%). But three of those searches ended with another path or site, and had values up to fourfold, or 1.5 eV, apart. RPBE has no dispersion term, so can put a state that dispersion binds, as it does a large adsorbed molecule, far too high. The methods' agreement is therefore also counted without it."}], "members": [{"member": "4H-SiC(0001), with one H on each top Si atom", "r²SCAN+rVV10": 1.56, "CCSD(T) on a cluster": 1.86, "HSE06-D3(BJ)": 1.6, "rev-vdW-DF2": 1.51, "RPBE": 2.04, "ωB97M-V on a cluster": 1.92}, {"member": "4H-SiC(0001), with one OH on each top Si atom", "note": "Its own record lists a doubt.", "r²SCAN+rVV10": 0.47, "CCSD(T) on a cluster": 0.65, "HSE06-D3(BJ)": 0.55, "rev-vdW-DF2": 0.41, "RPBE": 0.9, "ωB97M-V on a cluster": 0.63}, {"member": "AlN(10-10), with one OH on each top Al and one H on each top N", "r²SCAN+rVV10": 0.65, "HSE06-D3(BJ)": 0.69, "rev-vdW-DF2": 0.62, "RPBE": 0.59}, {"member": "GaN(10-10), with one NH₂ on each top Ga and one H on each top N", "r²SCAN+rVV10": 1.16, "HSE06-D3(BJ)": 1.22, "rev-vdW-DF2": 1.1, "RPBE": 1.07}, {"member": "Si(100)-(2×1), with one NH₂ and one H on each dimer, and every NH₂ on the same side of the row", "r²SCAN+rVV10": 1.06, "CCSD(T) on a cluster": 1.3, "HSE06-D3(BJ)": 1.13, "rev-vdW-DF2": 1.02, "RPBE": 0.95, "ωB97M-V on a cluster": 1.27}, {"member": "Si(100)-(2×1), with one OH and one H on each dimer, and every OH on the same side of the row", "r²SCAN+rVV10": 0.67, "CCSD(T) on a cluster": 0.82, "HSE06-D3(BJ)": 0.68, "rev-vdW-DF2": 0.63, "RPBE": 0.4, "ωB97M-V on a cluster": 0.82}, {"member": "Si(110), with one H on each top Si atom", "r²SCAN+rVV10": 1.06, "CCSD(T) on a cluster": 1.41, "HSE06-D3(BJ)": 1.12, "rev-vdW-DF2": 1.05, "RPBE": 1.4, "ωB97M-V on a cluster": 1.42}, {"member": "Si(111), with one H on each top Si atom", "r²SCAN+rVV10": 0.96, "CCSD(T) on a cluster": 1.3, "HSE06-D3(BJ)": 1.03, "rev-vdW-DF2": 0.95, "RPBE": 1.33, "ωB97M-V on a cluster": 1.34}, {"member": "Si(111), with one OH on each top Si atom", "note": "Its own record lists a doubt.", "r²SCAN+rVV10": 0.48, "CCSD(T) on a cluster": 0.61, "HSE06-D3(BJ)": 0.46, "rev-vdW-DF2": 0.47, "RPBE": 0.3, "ωB97M-V on a cluster": 0.61}, {"member": "aminated monoclinic HfO₂(001), with 3.8 bridging NH₂ and 3.8 bridging OH per nm²", "r²SCAN+rVV10": 1.05, "HSE06-D3(BJ)": 1.13, "rev-vdW-DF2": 0.98, "RPBE": 0.98}, {"member": "amorphous SiO₂ with 4.1 OH per nm²", "note": "It lies at whichever site of one amorphous patch its own search chose, so a difference from another member can be that of their sites.", "r²SCAN+rVV10": 0.22, "CCSD(T) on a cluster": 0.36, "HSE06-D3(BJ)": 0.21, "rev-vdW-DF2": 0.14, "RPBE": 0.38, "ωB97M-V on a cluster": 0.31}, {"member": "amorphous Si₃N₄ with 4.3 NH₂ and 4.3 NH per nm²", "note": "It lies at whichever site of one amorphous patch its own search chose, so a difference from another member can be that of their sites.", "r²SCAN+rVV10": 1.0, "HSE06-D3(BJ)": 1.1, "rev-vdW-DF2": 0.96, "RPBE": 0.94}, {"member": "chlorinated α-Al₂O₃(0001), with 5.1 terminal Cl and 5.1 bridging OH per nm²", "r²SCAN+rVV10": 1.25, "HSE06-D3(BJ)": 1.26, "rev-vdW-DF2": 1.23, "RPBE": 2.9}, {"member": "hydroxylated bixbyite In₂O₃(111), with 3.4 bridging OH per nm²", "note": "Its value was withheld."}, {"member": "hydroxylated monoclinic HfO₂(001), with 7.6 bridging OH per nm²", "r²SCAN+rVV10": 0.5, "HSE06-D3(BJ)": 0.54, "rev-vdW-DF2": 0.41, "RPBE": 0.29}, {"member": "hydroxylated wurtzite ZnO(0001), with 5.6 bridging OH per nm²", "note": "Its value was withheld."}, {"member": "hydroxylated α-Al₂O₃(0001), with 5.1 terminal OH and 5.1 bridging OH per nm²", "note": "Its own record lists a doubt.", "r²SCAN+rVV10": 0.59, "HSE06-D3(BJ)": 0.63, "rev-vdW-DF2": 0.55, "RPBE": 0.77}, {"member": "α-cristobalite SiO₂(101) with 2.4 OSiMe₃ and 2.4 OH per nm²", "note": "Its own record lists a doubt.", "r²SCAN+rVV10": 0.49, "CCSD(T) on a cluster": 0.67, "HSE06-D3(BJ)": 0.52, "rev-vdW-DF2": 0.46, "RPBE": 1.4, "ωB97M-V on a cluster": 0.64}, {"member": "α-cristobalite SiO₂(101) with 4.9 NH₂ per nm²", "r²SCAN+rVV10": 1.19, "CCSD(T) on a cluster": 1.41, "HSE06-D3(BJ)": 1.26, "rev-vdW-DF2": 1.17, "RPBE": 1.18, "ωB97M-V on a cluster": 1.4}, {"member": "β-Si₃N₄(0001) with 6.0 OH and 6.0 NH per nm²", "r²SCAN+rVV10": 0.63, "CCSD(T) on a cluster": 0.79, "HSE06-D3(BJ)": 0.66, "rev-vdW-DF2": 0.58, "RPBE": 0.54, "ωB97M-V on a cluster": 0.76}, {"member": "β-Si₃N₄(10-10) with 4.5 NH₂ and 4.5 NH per nm²", "r²SCAN+rVV10": 1.0, "HSE06-D3(BJ)": 1.06, "rev-vdW-DF2": 0.99, "RPBE": 1.07, "ωB97M-V on a cluster": 1.15}], "agreement": {"margin": 0.03, "all methods but CCSD(T) on a cluster and RPBE and ωB97M-V on a cluster": {"on_each_member's_sign": {"agree": 19, "disagree": 0}, "on_each_pair's_order": {"agree": 147, "disagree": 2, "too_close_to_tell": 22}}, "all methods": {"on_each_member's_sign": {"agree": 19, "disagree": 0}, "on_each_pair's_order": {"agree": 119, "disagree": 35, "too_close_to_tell": 17}}, "HSE06-D3(BJ) against r²SCAN+rVV10": {"on_each_member's_sign": {"agree": 19, "disagree": 0}, "on_each_pair's_order": {"agree": 151, "disagree": 0, "too_close_to_tell": 20}, "mean_difference": 0.0453, "mean_absolute_difference_as_percent_of_the_mean_size": 5.8, "mean_absolute_difference_in_changes_between_members_as_percent_of_their_mean_size": 9.1}, "rev-vdW-DF2 against r²SCAN+rVV10": {"on_each_member's_sign": {"agree": 19, "disagree": 0}, "on_each_pair's_order": {"agree": 152, "disagree": 0, "too_close_to_tell": 19}, "mean_difference": -0.04, "mean_absolute_difference_as_percent_of_the_mean_size": 4.8, "mean_absolute_difference_in_changes_between_members_as_percent_of_their_mean_size": 7.0}, "RPBE against r²SCAN+rVV10": {"on_each_member's_sign": {"agree": 19, "disagree": 0}, "on_each_pair's_order": {"agree": 122, "disagree": 32, "too_close_to_tell": 17}, "mean_difference": 0.181, "mean_absolute_difference_as_percent_of_the_mean_size": 35.9, "mean_absolute_difference_in_changes_between_members_as_percent_of_their_mean_size": 115.1}, "ωB97M-V on a cluster against r²SCAN+rVV10": {"on_each_member's_sign": {"agree": 12, "disagree": 0}, "on_each_pair's_order": {"agree": 59, "disagree": 2, "too_close_to_tell": 5}, "mean_difference": 0.207, "mean_absolute_difference_as_percent_of_the_mean_size": 25.3, "mean_absolute_difference_in_changes_between_members_as_percent_of_their_mean_size": 24.9}, "CCSD(T) on a cluster against r²SCAN+rVV10": {"on_each_member's_sign": {"agree": 11, "disagree": 0}, "on_each_pair's_order": {"agree": 48, "disagree": 0, "too_close_to_tell": 7}, "mean_difference": 0.217, "mean_absolute_difference_as_percent_of_the_mean_size": 27.2, "mean_absolute_difference_in_changes_between_members_as_percent_of_their_mean_size": 19.9}}}, {"quantity": "the saddle's energy from the gas, in eV", "methods_and_checks": [{"for": ["4H-SiC(0001), with one H on each top Si atom", "Si(110), with one H on each top Si atom", "Si(111), with one H on each top Si atom"], "about": "Plane-wave PAW DFT on slabs in VASP 6.6.1, with no zero-point terms. A learned potential proposed the structures, r²SCAN+rVV10 converged them, and any other method is a single point on those. This sort of step hasn't been checked against measurements. Where 17 of our saddles' energies from the gas were set against experiments, mostly for small molecules on silicon and metals, r²SCAN+rVV10 was off by 0.38 eV on average (70% of their mean size), and too low in 16. On the same structures the error was 0.30 eV (55%) in rev-vdW-DF2, 0.28 eV (51%) in RPBE. These checks, and any counts of repeated searches, are from calculations in our DFT code, another code. On our DFT code's structures for 81 cases, VASP's barriers and energies differed from that code's by a mean 0.016 eV in r²SCAN+rVV10 (1.4% of their mean size), by 0.009 eV or less in HSE06-D3(BJ) and RPBE (under 1%), and by 0.031 eV in rev-vdW-DF2 (3%). In the 38 quickest of 64 cases that were repeated whole, r²SCAN+rVV10's values differed by a median 0.013 eV (1%). But three of those searches ended with another path or site, and had values up to fourfold, or 1.5 eV, apart. RPBE has no dispersion term, so can put a state that dispersion binds, as it does a large adsorbed molecule, far too high. The methods' agreement is therefore also counted without it. A value “on a cluster” is a hybrid's on the slab, corrected to the named method on a cluster that is cut from it, and so isn't independent of that hybrid's."}, {"for": ["4H-SiC(0001), with one OH on each top Si atom", "Si(100)-(2×1), with one NH₂ and one H on each dimer, and every NH₂ on the same side of the row", "Si(100)-(2×1), with one OH and one H on each dimer, and every OH on the same side of the row", "Si(111), with one OH on each top Si atom", "amorphous SiO₂ with 4.1 OH per nm²", "α-cristobalite SiO₂(101) with 2.4 OSiMe₃ and 2.4 OH per nm²", "α-cristobalite SiO₂(101) with 4.9 NH₂ per nm²", "β-Si₃N₄(0001) with 6.0 OH and 6.0 NH per nm²", "β-Si₃N₄(10-10) with 4.5 NH₂ and 4.5 NH per nm²"], "about": "Plane-wave PAW DFT on slabs in VASP 6.6.1, with no zero-point terms. A learned potential proposed the structures, r²SCAN+rVV10 converged them, and any other method is a single point on those. This sort of step missed our check against measurements. Against 4 measured apparent activation energies, of silanes with silica's OH and of water with Al–CH₃, with zero-point terms added, r²SCAN+rVV10 was off by 0.27 eV on average (31% of their mean size), and too low in 2. On the same structures the error was 0.26 eV (30%) in HSE06-D3(BJ), 0.28 eV (33%) in rev-vdW-DF2, 0.48 eV (56%) in RPBE. Of 5 differences over 0.3 eV between those cases, r²SCAN+rVV10 had the right sign in 3, and was off by 0.45 eV (55%) on average. One reference was measured in supercritical CO₂, and one is our slope through two measured rates. No barrier of a metal precursor, or on a nitride, was checked. As a rough test of energies, one molecule's ligand exchanges in r²SCAN+rVV10 released this share of a whole cycle's measured heat, which includes the film's condensation: 72% for Al₂O₃. These checks, and any counts of repeated searches, are from calculations in our DFT code, another code. On our DFT code's structures for 81 cases, VASP's barriers and energies differed from that code's by a mean 0.016 eV in r²SCAN+rVV10 (1.4% of their mean size), by 0.009 eV or less in HSE06-D3(BJ) and RPBE (under 1%), and by 0.031 eV in rev-vdW-DF2 (3%). In the 38 quickest of 64 cases that were repeated whole, r²SCAN+rVV10's values differed by a median 0.013 eV (1%). But three of those searches ended with another path or site, and had values up to fourfold, or 1.5 eV, apart. RPBE has no dispersion term, so can put a state that dispersion binds, as it does a large adsorbed molecule, far too high. The methods' agreement is therefore also counted without it. A value “on a cluster” is a hybrid's on the slab, corrected to the named method on a cluster that is cut from it, and so isn't independent of that hybrid's."}, {"for": ["AlN(10-10), with one OH on each top Al and one H on each top N", "GaN(10-10), with one NH₂ on each top Ga and one H on each top N", "aminated monoclinic HfO₂(001), with 3.8 bridging NH₂ and 3.8 bridging OH per nm²", "amorphous Si₃N₄ with 4.3 NH₂ and 4.3 NH per nm²", "chlorinated α-Al₂O₃(0001), with 5.1 terminal Cl and 5.1 bridging OH per nm²", "hydroxylated bixbyite In₂O₃(111), with 3.4 bridging OH per nm²", "hydroxylated monoclinic HfO₂(001), with 7.6 bridging OH per nm²", "hydroxylated wurtzite ZnO(0001), with 5.6 bridging OH per nm²", "hydroxylated α-Al₂O₃(0001), with 5.1 terminal OH and 5.1 bridging OH per nm²"], "about": "Plane-wave PAW DFT on slabs in VASP 6.6.1, with no zero-point terms. A learned potential proposed the structures, r²SCAN+rVV10 converged them, and any other method is a single point on those. This sort of step missed our check against measurements. Against 4 measured apparent activation energies, of silanes with silica's OH and of water with Al–CH₃, with zero-point terms added, r²SCAN+rVV10 was off by 0.27 eV on average (31% of their mean size), and too low in 2. On the same structures the error was 0.26 eV (30%) in HSE06-D3(BJ), 0.28 eV (33%) in rev-vdW-DF2, 0.48 eV (56%) in RPBE. Of 5 differences over 0.3 eV between those cases, r²SCAN+rVV10 had the right sign in 3, and was off by 0.45 eV (55%) on average. One reference was measured in supercritical CO₂, and one is our slope through two measured rates. No barrier of a metal precursor, or on a nitride, was checked. As a rough test of energies, one molecule's ligand exchanges in r²SCAN+rVV10 released this share of a whole cycle's measured heat, which includes the film's condensation: 72% for Al₂O₃. These checks, and any counts of repeated searches, are from calculations in our DFT code, another code. On our DFT code's structures for 81 cases, VASP's barriers and energies differed from that code's by a mean 0.016 eV in r²SCAN+rVV10 (1.4% of their mean size), by 0.009 eV or less in HSE06-D3(BJ) and RPBE (under 1%), and by 0.031 eV in rev-vdW-DF2 (3%). In the 38 quickest of 64 cases that were repeated whole, r²SCAN+rVV10's values differed by a median 0.013 eV (1%). But three of those searches ended with another path or site, and had values up to fourfold, or 1.5 eV, apart. RPBE has no dispersion term, so can put a state that dispersion binds, as it does a large adsorbed molecule, far too high. The methods' agreement is therefore also counted without it."}], "members": [{"member": "4H-SiC(0001), with one H on each top Si atom", "r²SCAN+rVV10": 1.17, "CCSD(T) on a cluster": 1.38, "HSE06-D3(BJ)": 1.07, "rev-vdW-DF2": 1.12, "RPBE": 2.04, "ωB97M-V on a cluster": 1.42}, {"member": "4H-SiC(0001), with one OH on each top Si atom", "note": "Its own record lists a doubt.", "r²SCAN+rVV10": -0.37, "CCSD(T) on a cluster": -0.16, "HSE06-D3(BJ)": -0.26, "rev-vdW-DF2": -0.26, "RPBE": 0.9, "ωB97M-V on a cluster": -0.17}, {"member": "AlN(10-10), with one OH on each top Al and one H on each top N", "r²SCAN+rVV10": -0.83, "HSE06-D3(BJ)": -0.82, "rev-vdW-DF2": -0.65, "RPBE": 0.33}, {"member": "GaN(10-10), with one NH₂ on each top Ga and one H on each top N", "r²SCAN+rVV10": -0.45, "HSE06-D3(BJ)": -0.4, "rev-vdW-DF2": -0.25, "RPBE": 0.82}, {"member": "Si(100)-(2×1), with one NH₂ and one H on each dimer, and every NH₂ on the same side of the row", "r²SCAN+rVV10": -0.33, "CCSD(T) on a cluster": -0.13, "HSE06-D3(BJ)": -0.28, "rev-vdW-DF2": -0.25, "RPBE": 0.65, "ωB97M-V on a cluster": -0.12}, {"member": "Si(100)-(2×1), with one OH and one H on each dimer, and every OH on the same side of the row", "r²SCAN+rVV10": -0.67, "CCSD(T) on a cluster": -0.5, "HSE06-D3(BJ)": -0.63, "rev-vdW-DF2": -0.58, "RPBE": 0.24, "ωB97M-V on a cluster": -0.51}, {"member": "Si(110), with one H on each top Si atom", "r²SCAN+rVV10": 0.6, "CCSD(T) on a cluster": 0.92, "HSE06-D3(BJ)": 0.57, "rev-vdW-DF2": 0.58, "RPBE": 1.4, "ωB97M-V on a cluster": 0.92}, {"member": "Si(111), with one H on each top Si atom", "r²SCAN+rVV10": 0.54, "CCSD(T) on a cluster": 0.81, "HSE06-D3(BJ)": 0.48, "rev-vdW-DF2": 0.49, "RPBE": 1.33, "ωB97M-V on a cluster": 0.85}, {"member": "Si(111), with one OH on each top Si atom", "note": "Its own record lists a doubt.", "r²SCAN+rVV10": -0.73, "CCSD(T) on a cluster": -0.56, "HSE06-D3(BJ)": -0.68, "rev-vdW-DF2": -0.62, "RPBE": 0.3, "ωB97M-V on a cluster": -0.55}, {"member": "aminated monoclinic HfO₂(001), with 3.8 bridging NH₂ and 3.8 bridging OH per nm²", "r²SCAN+rVV10": -0.59, "HSE06-D3(BJ)": -0.61, "rev-vdW-DF2": -0.37, "RPBE": 0.85}, {"member": "amorphous SiO₂ with 4.1 OH per nm²", "note": "It lies at whichever site of one amorphous patch its own search chose, so a difference from another member can be that of their sites.", "r²SCAN+rVV10": -0.94, "CCSD(T) on a cluster": -0.77, "HSE06-D3(BJ)": -0.88, "rev-vdW-DF2": -0.84, "RPBE": 0.14, "ωB97M-V on a cluster": -0.8}, {"member": "amorphous Si₃N₄ with 4.3 NH₂ and 4.3 NH per nm²", "note": "It lies at whichever site of one amorphous patch its own search chose, so a difference from another member can be that of their sites.", "r²SCAN+rVV10": -0.69, "HSE06-D3(BJ)": -0.69, "rev-vdW-DF2": -0.57, "RPBE": 0.58}, {"member": "chlorinated α-Al₂O₃(0001), with 5.1 terminal Cl and 5.1 bridging OH per nm²", "r²SCAN+rVV10": 0.71, "HSE06-D3(BJ)": 0.66, "rev-vdW-DF2": 0.75, "RPBE": 2.9}, {"member": "hydroxylated bixbyite In₂O₃(111), with 3.4 bridging OH per nm²", "note": "Its own record lists a doubt. Its barrier is out of a deeper well, in which a bond has already changed.", "r²SCAN+rVV10": -1.35, "HSE06-D3(BJ)": -1.28, "rev-vdW-DF2": -1.17, "RPBE": -0.12}, {"member": "hydroxylated monoclinic HfO₂(001), with 7.6 bridging OH per nm²", "r²SCAN+rVV10": -1.36, "HSE06-D3(BJ)": -1.36, "rev-vdW-DF2": -1.13, "RPBE": 0.04}, {"member": "hydroxylated wurtzite ZnO(0001), with 5.6 bridging OH per nm²", "note": "Its value was withheld."}, {"member": "hydroxylated α-Al₂O₃(0001), with 5.1 terminal OH and 5.1 bridging OH per nm²", "note": "Its own record lists a doubt.", "r²SCAN+rVV10": -0.89, "HSE06-D3(BJ)": -0.81, "rev-vdW-DF2": -0.65, "RPBE": 0.59}, {"member": "α-cristobalite SiO₂(101) with 2.4 OSiMe₃ and 2.4 OH per nm²", "note": "Its own record lists a doubt.", "r²SCAN+rVV10": -0.5, "CCSD(T) on a cluster": -0.32, "HSE06-D3(BJ)": -0.43, "rev-vdW-DF2": -0.36, "RPBE": 1.4, "ωB97M-V on a cluster": -0.33}, {"member": "α-cristobalite SiO₂(101) with 4.9 NH₂ per nm²", "r²SCAN+rVV10": -0.37, "CCSD(T) on a cluster": -0.16, "HSE06-D3(BJ)": -0.31, "rev-vdW-DF2": -0.24, "RPBE": 0.54, "ωB97M-V on a cluster": -0.14}, {"member": "β-Si₃N₄(0001) with 6.0 OH and 6.0 NH per nm²", "r²SCAN+rVV10": -0.58, "CCSD(T) on a cluster": -0.42, "HSE06-D3(BJ)": -0.53, "rev-vdW-DF2": -0.44, "RPBE": 0.44, "ωB97M-V on a cluster": -0.44}, {"member": "β-Si₃N₄(10-10) with 4.5 NH₂ and 4.5 NH per nm²", "r²SCAN+rVV10": -0.63, "HSE06-D3(BJ)": -0.63, "rev-vdW-DF2": -0.51, "RPBE": 0.6, "ωB97M-V on a cluster": -0.5}], "agreement": {"margin": 0.03, "all methods but CCSD(T) on a cluster and RPBE and ωB97M-V on a cluster": {"on_each_member's_sign": {"agree": 20, "disagree": 0}, "on_each_pair's_order": {"agree": 172, "disagree": 2, "too_close_to_tell": 16}}, "all methods": {"on_each_member's_sign": {"agree": 5, "disagree": 15}, "on_each_pair's_order": {"agree": 151, "disagree": 25, "too_close_to_tell": 14}}, "HSE06-D3(BJ) against r²SCAN+rVV10": {"on_each_member's_sign": {"agree": 20, "disagree": 0}, "on_each_pair's_order": {"agree": 178, "disagree": 0, "too_close_to_tell": 12}, "mean_difference": 0.022, "mean_absolute_difference_as_percent_of_the_mean_size": 6.7, "mean_absolute_difference_in_changes_between_members_as_percent_of_their_mean_size": 8.5}, "rev-vdW-DF2 against r²SCAN+rVV10": {"on_each_member's_sign": {"agree": 20, "disagree": 0}, "on_each_pair's_order": {"agree": 177, "disagree": 0, "too_close_to_tell": 13}, "mean_difference": 0.116, "mean_absolute_difference_as_percent_of_the_mean_size": 17.8, "mean_absolute_difference_in_changes_between_members_as_percent_of_their_mean_size": 13.4}, "RPBE against r²SCAN+rVV10": {"on_each_member's_sign": {"agree": 5, "disagree": 15}, "on_each_pair's_order": {"agree": 158, "disagree": 22, "too_close_to_tell": 10}, "mean_difference": 1.21, "mean_absolute_difference_as_percent_of_the_mean_size": 169.4, "mean_absolute_difference_in_changes_between_members_as_percent_of_their_mean_size": 53.0}, "ωB97M-V on a cluster against r²SCAN+rVV10": {"on_each_member's_sign": {"agree": 12, "disagree": 0}, "on_each_pair's_order": {"agree": 63, "disagree": 0, "too_close_to_tell": 3}, "mean_difference": 0.203, "mean_absolute_difference_as_percent_of_the_mean_size": 32.8, "mean_absolute_difference_in_changes_between_members_as_percent_of_their_mean_size": 10.6}, "CCSD(T) on a cluster against r²SCAN+rVV10": {"on_each_member's_sign": {"agree": 11, "disagree": 0}, "on_each_pair's_order": {"agree": 52, "disagree": 0, "too_close_to_tell": 3}, "mean_difference": 0.206, "mean_absolute_difference_as_percent_of_the_mean_size": 33.4, "mean_absolute_difference_in_changes_between_members_as_percent_of_their_mean_size": 7.1}}}, {"quantity": "the adsorption energy, in eV", "methods_and_checks": [{"for": ["4H-SiC(0001), with one H on each top Si atom", "Si(110), with one H on each top Si atom", "Si(111), with one H on each top Si atom"], "about": "Plane-wave PAW DFT on slabs in VASP 6.6.1, with no zero-point terms. A learned potential proposed the structures, r²SCAN+rVV10 converged them, and any other method is a single point on those. This sort of step hasn't been checked against measurements. Where 17 of our saddles' energies from the gas were set against experiments, mostly for small molecules on silicon and metals, r²SCAN+rVV10 was off by 0.38 eV on average (70% of their mean size), and too low in 16. On the same structures the error was 0.30 eV (55%) in rev-vdW-DF2, 0.28 eV (51%) in RPBE. These checks, and any counts of repeated searches, are from calculations in our DFT code, another code. On our DFT code's structures for 81 cases, VASP's barriers and energies differed from that code's by a mean 0.016 eV in r²SCAN+rVV10 (1.4% of their mean size), by 0.009 eV or less in HSE06-D3(BJ) and RPBE (under 1%), and by 0.031 eV in rev-vdW-DF2 (3%). In the 38 quickest of 64 cases that were repeated whole, r²SCAN+rVV10's values differed by a median 0.013 eV (1%). But three of those searches ended with another path or site, and had values up to fourfold, or 1.5 eV, apart. RPBE has no dispersion term, so can put a state that dispersion binds, as it does a large adsorbed molecule, far too high. The methods' agreement is therefore also counted without it. A value “on a cluster” is a hybrid's on the slab, corrected to the named method on a cluster that is cut from it, and so isn't independent of that hybrid's."}, {"for": ["4H-SiC(0001), with one OH on each top Si atom", "Si(100)-(2×1), with one NH₂ and one H on each dimer, and every NH₂ on the same side of the row", "Si(100)-(2×1), with one OH and one H on each dimer, and every OH on the same side of the row", "Si(111), with one OH on each top Si atom", "amorphous SiO₂ with 4.1 OH per nm²", "α-cristobalite SiO₂(101) with 2.4 OSiMe₃ and 2.4 OH per nm²", "α-cristobalite SiO₂(101) with 4.9 NH₂ per nm²", "β-Si₃N₄(0001) with 6.0 OH and 6.0 NH per nm²", "β-Si₃N₄(10-10) with 4.5 NH₂ and 4.5 NH per nm²"], "about": "Plane-wave PAW DFT on slabs in VASP 6.6.1, with no zero-point terms. A learned potential proposed the structures, r²SCAN+rVV10 converged them, and any other method is a single point on those. This sort of step missed our check against measurements. Against 4 measured apparent activation energies, of silanes with silica's OH and of water with Al–CH₃, with zero-point terms added, r²SCAN+rVV10 was off by 0.27 eV on average (31% of their mean size), and too low in 2. On the same structures the error was 0.26 eV (30%) in HSE06-D3(BJ), 0.28 eV (33%) in rev-vdW-DF2, 0.48 eV (56%) in RPBE. Of 5 differences over 0.3 eV between those cases, r²SCAN+rVV10 had the right sign in 3, and was off by 0.45 eV (55%) on average. One reference was measured in supercritical CO₂, and one is our slope through two measured rates. No barrier of a metal precursor, or on a nitride, was checked. As a rough test of energies, one molecule's ligand exchanges in r²SCAN+rVV10 released this share of a whole cycle's measured heat, which includes the film's condensation: 72% for Al₂O₃. These checks, and any counts of repeated searches, are from calculations in our DFT code, another code. On our DFT code's structures for 81 cases, VASP's barriers and energies differed from that code's by a mean 0.016 eV in r²SCAN+rVV10 (1.4% of their mean size), by 0.009 eV or less in HSE06-D3(BJ) and RPBE (under 1%), and by 0.031 eV in rev-vdW-DF2 (3%). In the 38 quickest of 64 cases that were repeated whole, r²SCAN+rVV10's values differed by a median 0.013 eV (1%). But three of those searches ended with another path or site, and had values up to fourfold, or 1.5 eV, apart. RPBE has no dispersion term, so can put a state that dispersion binds, as it does a large adsorbed molecule, far too high. The methods' agreement is therefore also counted without it. A value “on a cluster” is a hybrid's on the slab, corrected to the named method on a cluster that is cut from it, and so isn't independent of that hybrid's."}, {"for": ["AlN(10-10), with one OH on each top Al and one H on each top N", "GaN(10-10), with one NH₂ on each top Ga and one H on each top N", "aminated monoclinic HfO₂(001), with 3.8 bridging NH₂ and 3.8 bridging OH per nm²", "amorphous Si₃N₄ with 4.3 NH₂ and 4.3 NH per nm²", "chlorinated α-Al₂O₃(0001), with 5.1 terminal Cl and 5.1 bridging OH per nm²", "hydroxylated bixbyite In₂O₃(111), with 3.4 bridging OH per nm²", "hydroxylated monoclinic HfO₂(001), with 7.6 bridging OH per nm²", "hydroxylated wurtzite ZnO(0001), with 5.6 bridging OH per nm²", "hydroxylated α-Al₂O₃(0001), with 5.1 terminal OH and 5.1 bridging OH per nm²"], "about": "Plane-wave PAW DFT on slabs in VASP 6.6.1, with no zero-point terms. A learned potential proposed the structures, r²SCAN+rVV10 converged them, and any other method is a single point on those. This sort of step missed our check against measurements. Against 4 measured apparent activation energies, of silanes with silica's OH and of water with Al–CH₃, with zero-point terms added, r²SCAN+rVV10 was off by 0.27 eV on average (31% of their mean size), and too low in 2. On the same structures the error was 0.26 eV (30%) in HSE06-D3(BJ), 0.28 eV (33%) in rev-vdW-DF2, 0.48 eV (56%) in RPBE. Of 5 differences over 0.3 eV between those cases, r²SCAN+rVV10 had the right sign in 3, and was off by 0.45 eV (55%) on average. One reference was measured in supercritical CO₂, and one is our slope through two measured rates. No barrier of a metal precursor, or on a nitride, was checked. As a rough test of energies, one molecule's ligand exchanges in r²SCAN+rVV10 released this share of a whole cycle's measured heat, which includes the film's condensation: 72% for Al₂O₃. These checks, and any counts of repeated searches, are from calculations in our DFT code, another code. On our DFT code's structures for 81 cases, VASP's barriers and energies differed from that code's by a mean 0.016 eV in r²SCAN+rVV10 (1.4% of their mean size), by 0.009 eV or less in HSE06-D3(BJ) and RPBE (under 1%), and by 0.031 eV in rev-vdW-DF2 (3%). In the 38 quickest of 64 cases that were repeated whole, r²SCAN+rVV10's values differed by a median 0.013 eV (1%). But three of those searches ended with another path or site, and had values up to fourfold, or 1.5 eV, apart. RPBE has no dispersion term, so can put a state that dispersion binds, as it does a large adsorbed molecule, far too high. The methods' agreement is therefore also counted without it."}], "members": [{"member": "4H-SiC(0001), with one H on each top Si atom", "r²SCAN+rVV10": -0.39, "CCSD(T) on a cluster": -0.48, "HSE06-D3(BJ)": -0.53, "rev-vdW-DF2": -0.39, "RPBE": 0.23, "ωB97M-V on a cluster": -0.5}, {"member": "4H-SiC(0001), with one OH on each top Si atom", "note": "Its own record lists a doubt.", "r²SCAN+rVV10": -0.84, "CCSD(T) on a cluster": -0.81, "HSE06-D3(BJ)": -0.82, "rev-vdW-DF2": -0.68, "RPBE": 0.36, "ωB97M-V on a cluster": -0.8}, {"member": "AlN(10-10), with one OH on each top Al and one H on each top N", "r²SCAN+rVV10": -1.48, "HSE06-D3(BJ)": -1.5, "rev-vdW-DF2": -1.27, "RPBE": -0.26}, {"member": "GaN(10-10), with one NH₂ on each top Ga and one H on each top N", "r²SCAN+rVV10": -1.6, "HSE06-D3(BJ)": -1.63, "rev-vdW-DF2": -1.35, "RPBE": -0.25}, {"member": "Si(100)-(2×1), with one NH₂ and one H on each dimer, and every NH₂ on the same side of the row", "r²SCAN+rVV10": -1.39, "CCSD(T) on a cluster": -1.43, "HSE06-D3(BJ)": -1.42, "rev-vdW-DF2": -1.28, "RPBE": -0.3, "ωB97M-V on a cluster": -1.39}, {"member": "Si(100)-(2×1), with one OH and one H on each dimer, and every OH on the same side of the row", "r²SCAN+rVV10": -1.33, "CCSD(T) on a cluster": -1.33, "HSE06-D3(BJ)": -1.31, "rev-vdW-DF2": -1.21, "RPBE": -0.16, "ωB97M-V on a cluster": -1.33}, {"member": "Si(110), with one H on each top Si atom", "r²SCAN+rVV10": -0.46, "CCSD(T) on a cluster": -0.49, "HSE06-D3(BJ)": -0.55, "rev-vdW-DF2": -0.47, "RPBE": 0.22, "ωB97M-V on a cluster": -0.5}, {"member": "Si(111), with one H on each top Si atom", "r²SCAN+rVV10": -0.42, "CCSD(T) on a cluster": -0.49, "HSE06-D3(BJ)": -0.56, "rev-vdW-DF2": -0.46, "RPBE": 0.15, "ωB97M-V on a cluster": -0.49}, {"member": "Si(111), with one OH on each top Si atom", "note": "Its own record lists a doubt.", "r²SCAN+rVV10": -1.2, "CCSD(T) on a cluster": -1.17, "HSE06-D3(BJ)": -1.14, "rev-vdW-DF2": -1.09, "RPBE": 0.01, "ωB97M-V on a cluster": -1.16}, {"member": "aminated monoclinic HfO₂(001), with 3.8 bridging NH₂ and 3.8 bridging OH per nm²", "r²SCAN+rVV10": -1.64, "HSE06-D3(BJ)": -1.73, "rev-vdW-DF2": -1.35, "RPBE": -0.13}, {"member": "amorphous SiO₂ with 4.1 OH per nm²", "note": "It lies at whichever site of one amorphous patch its own search chose, so a difference from another member can be that of their sites.", "r²SCAN+rVV10": -1.17, "CCSD(T) on a cluster": -1.13, "HSE06-D3(BJ)": -1.1, "rev-vdW-DF2": -0.98, "RPBE": -0.24, "ωB97M-V on a cluster": -1.11}, {"member": "amorphous Si₃N₄ with 4.3 NH₂ and 4.3 NH per nm²", "note": "It lies at whichever site of one amorphous patch its own search chose, so a difference from another member can be that of their sites.", "r²SCAN+rVV10": -1.69, "HSE06-D3(BJ)": -1.8, "rev-vdW-DF2": -1.52, "RPBE": -0.36}, {"member": "chlorinated α-Al₂O₃(0001), with 5.1 terminal Cl and 5.1 bridging OH per nm²", "r²SCAN+rVV10": -0.54, "HSE06-D3(BJ)": -0.6, "rev-vdW-DF2": -0.48, "RPBE": 0.55}, {"member": "hydroxylated bixbyite In₂O₃(111), with 3.4 bridging OH per nm²", "note": "Its own record lists a doubt. Its barrier is out of a deeper well, in which a bond has already changed.", "r²SCAN+rVV10": -2.21, "HSE06-D3(BJ)": -2.22, "rev-vdW-DF2": -1.8, "RPBE": -0.5}, {"member": "hydroxylated monoclinic HfO₂(001), with 7.6 bridging OH per nm²", "r²SCAN+rVV10": -1.86, "HSE06-D3(BJ)": -1.9, "rev-vdW-DF2": -1.53, "RPBE": -0.25}, {"member": "hydroxylated wurtzite ZnO(0001), with 5.6 bridging OH per nm²", "note": "Its own record lists a doubt. In its adsorbed state a bond of the surface's own has already changed.", "r²SCAN+rVV10": -2.36, "HSE06-D3(BJ)": -2.34, "rev-vdW-DF2": -2.01, "RPBE": -0.71}, {"member": "hydroxylated α-Al₂O₃(0001), with 5.1 terminal OH and 5.1 bridging OH per nm²", "note": "Its own record lists a doubt.", "r²SCAN+rVV10": -1.47, "HSE06-D3(BJ)": -1.44, "rev-vdW-DF2": -1.21, "RPBE": -0.18}, {"member": "α-cristobalite SiO₂(101) with 2.4 OSiMe₃ and 2.4 OH per nm²", "note": "Its own record lists a doubt.", "r²SCAN+rVV10": -1.0, "CCSD(T) on a cluster": -0.99, "HSE06-D3(BJ)": -0.95, "rev-vdW-DF2": -0.82, "RPBE": 0.96, "ωB97M-V on a cluster": -0.97}, {"member": "α-cristobalite SiO₂(101) with 4.9 NH₂ per nm²", "r²SCAN+rVV10": -1.56, "CCSD(T) on a cluster": -1.58, "HSE06-D3(BJ)": -1.57, "rev-vdW-DF2": -1.41, "RPBE": -0.64, "ωB97M-V on a cluster": -1.55}, {"member": "β-Si₃N₄(0001) with 6.0 OH and 6.0 NH per nm²", "r²SCAN+rVV10": -1.2, "CCSD(T) on a cluster": -1.21, "HSE06-D3(BJ)": -1.19, "rev-vdW-DF2": -1.02, "RPBE": -0.1, "ωB97M-V on a cluster": -1.2}, {"member": "β-Si₃N₄(10-10) with 4.5 NH₂ and 4.5 NH per nm²", "r²SCAN+rVV10": -1.63, "HSE06-D3(BJ)": -1.69, "rev-vdW-DF2": -1.49, "RPBE": -0.47, "ωB97M-V on a cluster": -1.65}], "agreement": {"margin": 0.03, "all methods but CCSD(T) on a cluster and RPBE and ωB97M-V on a cluster": {"on_each_member's_sign": {"agree": 21, "disagree": 0}, "on_each_pair's_order": {"agree": 191, "disagree": 5, "too_close_to_tell": 14}}, "all methods": {"on_each_member's_sign": {"agree": 14, "disagree": 6, "too_close_to_tell": 1}, "on_each_pair's_order": {"agree": 160, "disagree": 36, "too_close_to_tell": 14}}, "HSE06-D3(BJ) against r²SCAN+rVV10": {"on_each_member's_sign": {"agree": 21, "disagree": 0}, "on_each_pair's_order": {"agree": 200, "disagree": 0, "too_close_to_tell": 10}, "mean_difference": -0.0262, "mean_absolute_difference_as_percent_of_the_mean_size": 4.0, "mean_absolute_difference_in_changes_between_members_as_percent_of_their_mean_size": 11.4}, "rev-vdW-DF2 against r²SCAN+rVV10": {"on_each_member's_sign": {"agree": 21, "disagree": 0}, "on_each_pair's_order": {"agree": 192, "disagree": 3, "too_close_to_tell": 15}, "mean_difference": 0.172, "mean_absolute_difference_as_percent_of_the_mean_size": 13.6, "mean_absolute_difference_in_changes_between_members_as_percent_of_their_mean_size": 21.3}, "RPBE against r²SCAN+rVV10": {"on_each_member's_sign": {"agree": 14, "disagree": 6, "too_close_to_tell": 1}, "on_each_pair's_order": {"agree": 160, "disagree": 32, "too_close_to_tell": 18}, "mean_difference": 1.21, "mean_absolute_difference_as_percent_of_the_mean_size": 92.5, "mean_absolute_difference_in_changes_between_members_as_percent_of_their_mean_size": 64.3}, "ωB97M-V on a cluster against r²SCAN+rVV10": {"on_each_member's_sign": {"agree": 12, "disagree": 0}, "on_each_pair's_order": {"agree": 60, "disagree": 0, "too_close_to_tell": 6}, "mean_difference": -0.005, "mean_absolute_difference_as_percent_of_the_mean_size": 3.3, "mean_absolute_difference_in_changes_between_members_as_percent_of_their_mean_size": 11.0}, "CCSD(T) on a cluster against r²SCAN+rVV10": {"on_each_member's_sign": {"agree": 11, "disagree": 0}, "on_each_pair's_order": {"agree": 49, "disagree": 0, "too_close_to_tell": 6}, "mean_difference": -0.0136, "mean_absolute_difference_as_percent_of_the_mean_size": 3.4, "mean_absolute_difference_in_changes_between_members_as_percent_of_their_mean_size": 10.3}}}, {"quantity": "the reaction energy, in eV", "methods_and_checks": [{"for": ["4H-SiC(0001), with one H on each top Si atom", "Si(110), with one H on each top Si atom", "Si(111), with one H on each top Si atom"], "about": "Plane-wave PAW DFT on slabs in VASP 6.6.1, with no zero-point terms. A learned potential proposed the structures, r²SCAN+rVV10 converged them, and any other method is a single point on those. This sort of step hasn't been checked against measurements. Where 17 of our saddles' energies from the gas were set against experiments, mostly for small molecules on silicon and metals, r²SCAN+rVV10 was off by 0.38 eV on average (70% of their mean size), and too low in 16. On the same structures the error was 0.30 eV (55%) in rev-vdW-DF2, 0.28 eV (51%) in RPBE. These checks, and any counts of repeated searches, are from calculations in our DFT code, another code. On our DFT code's structures for 81 cases, VASP's barriers and energies differed from that code's by a mean 0.016 eV in r²SCAN+rVV10 (1.4% of their mean size), by 0.009 eV or less in HSE06-D3(BJ) and RPBE (under 1%), and by 0.031 eV in rev-vdW-DF2 (3%). In the 38 quickest of 64 cases that were repeated whole, r²SCAN+rVV10's values differed by a median 0.013 eV (1%). But three of those searches ended with another path or site, and had values up to fourfold, or 1.5 eV, apart. RPBE has no dispersion term, so can put a state that dispersion binds, as it does a large adsorbed molecule, far too high. The methods' agreement is therefore also counted without it. A value “on a cluster” is a hybrid's on the slab, corrected to the named method on a cluster that is cut from it, and so isn't independent of that hybrid's."}, {"for": ["4H-SiC(0001), with one OH on each top Si atom", "Si(100)-(2×1), with one NH₂ and one H on each dimer, and every NH₂ on the same side of the row", "Si(100)-(2×1), with one OH and one H on each dimer, and every OH on the same side of the row", "Si(111), with one OH on each top Si atom", "amorphous SiO₂ with 4.1 OH per nm²", "α-cristobalite SiO₂(101) with 2.4 OSiMe₃ and 2.4 OH per nm²", "α-cristobalite SiO₂(101) with 4.9 NH₂ per nm²", "β-Si₃N₄(0001) with 6.0 OH and 6.0 NH per nm²", "β-Si₃N₄(10-10) with 4.5 NH₂ and 4.5 NH per nm²"], "about": "Plane-wave PAW DFT on slabs in VASP 6.6.1, with no zero-point terms. A learned potential proposed the structures, r²SCAN+rVV10 converged them, and any other method is a single point on those. This sort of step missed our check against measurements. Against 4 measured apparent activation energies, of silanes with silica's OH and of water with Al–CH₃, with zero-point terms added, r²SCAN+rVV10 was off by 0.27 eV on average (31% of their mean size), and too low in 2. On the same structures the error was 0.26 eV (30%) in HSE06-D3(BJ), 0.28 eV (33%) in rev-vdW-DF2, 0.48 eV (56%) in RPBE. Of 5 differences over 0.3 eV between those cases, r²SCAN+rVV10 had the right sign in 3, and was off by 0.45 eV (55%) on average. One reference was measured in supercritical CO₂, and one is our slope through two measured rates. No barrier of a metal precursor, or on a nitride, was checked. As a rough test of energies, one molecule's ligand exchanges in r²SCAN+rVV10 released this share of a whole cycle's measured heat, which includes the film's condensation: 72% for Al₂O₃. These checks, and any counts of repeated searches, are from calculations in our DFT code, another code. On our DFT code's structures for 81 cases, VASP's barriers and energies differed from that code's by a mean 0.016 eV in r²SCAN+rVV10 (1.4% of their mean size), by 0.009 eV or less in HSE06-D3(BJ) and RPBE (under 1%), and by 0.031 eV in rev-vdW-DF2 (3%). In the 38 quickest of 64 cases that were repeated whole, r²SCAN+rVV10's values differed by a median 0.013 eV (1%). But three of those searches ended with another path or site, and had values up to fourfold, or 1.5 eV, apart. RPBE has no dispersion term, so can put a state that dispersion binds, as it does a large adsorbed molecule, far too high. The methods' agreement is therefore also counted without it. A value “on a cluster” is a hybrid's on the slab, corrected to the named method on a cluster that is cut from it, and so isn't independent of that hybrid's."}, {"for": ["AlN(10-10), with one OH on each top Al and one H on each top N", "GaN(10-10), with one NH₂ on each top Ga and one H on each top N", "aminated monoclinic HfO₂(001), with 3.8 bridging NH₂ and 3.8 bridging OH per nm²", "amorphous Si₃N₄ with 4.3 NH₂ and 4.3 NH per nm²", "chlorinated α-Al₂O₃(0001), with 5.1 terminal Cl and 5.1 bridging OH per nm²", "hydroxylated bixbyite In₂O₃(111), with 3.4 bridging OH per nm²", "hydroxylated monoclinic HfO₂(001), with 7.6 bridging OH per nm²", "hydroxylated wurtzite ZnO(0001), with 5.6 bridging OH per nm²", "hydroxylated α-Al₂O₃(0001), with 5.1 terminal OH and 5.1 bridging OH per nm²"], "about": "Plane-wave PAW DFT on slabs in VASP 6.6.1, with no zero-point terms. A learned potential proposed the structures, r²SCAN+rVV10 converged them, and any other method is a single point on those. This sort of step missed our check against measurements. Against 4 measured apparent activation energies, of silanes with silica's OH and of water with Al–CH₃, with zero-point terms added, r²SCAN+rVV10 was off by 0.27 eV on average (31% of their mean size), and too low in 2. On the same structures the error was 0.26 eV (30%) in HSE06-D3(BJ), 0.28 eV (33%) in rev-vdW-DF2, 0.48 eV (56%) in RPBE. Of 5 differences over 0.3 eV between those cases, r²SCAN+rVV10 had the right sign in 3, and was off by 0.45 eV (55%) on average. One reference was measured in supercritical CO₂, and one is our slope through two measured rates. No barrier of a metal precursor, or on a nitride, was checked. As a rough test of energies, one molecule's ligand exchanges in r²SCAN+rVV10 released this share of a whole cycle's measured heat, which includes the film's condensation: 72% for Al₂O₃. These checks, and any counts of repeated searches, are from calculations in our DFT code, another code. On our DFT code's structures for 81 cases, VASP's barriers and energies differed from that code's by a mean 0.016 eV in r²SCAN+rVV10 (1.4% of their mean size), by 0.009 eV or less in HSE06-D3(BJ) and RPBE (under 1%), and by 0.031 eV in rev-vdW-DF2 (3%). In the 38 quickest of 64 cases that were repeated whole, r²SCAN+rVV10's values differed by a median 0.013 eV (1%). But three of those searches ended with another path or site, and had values up to fourfold, or 1.5 eV, apart. RPBE has no dispersion term, so can put a state that dispersion binds, as it does a large adsorbed molecule, far too high. The methods' agreement is therefore also counted without it."}], "members": [{"member": "4H-SiC(0001), with one H on each top Si atom", "r²SCAN+rVV10": -0.28, "CCSD(T) on a cluster": -0.4, "HSE06-D3(BJ)": -0.5, "rev-vdW-DF2": -0.34, "RPBE": 0.11, "ωB97M-V on a cluster": -0.3}, {"member": "4H-SiC(0001), with one OH on each top Si atom", "note": "Its own record lists a doubt.", "r²SCAN+rVV10": -2.43, "CCSD(T) on a cluster": -2.53, "HSE06-D3(BJ)": -2.37, "rev-vdW-DF2": -2.26, "RPBE": -1.51, "ωB97M-V on a cluster": -2.45}, {"member": "AlN(10-10), with one OH on each top Al and one H on each top N", "r²SCAN+rVV10": -2.93, "HSE06-D3(BJ)": -2.89, "rev-vdW-DF2": -2.72, "RPBE": -2.1}, {"member": "GaN(10-10), with one NH₂ on each top Ga and one H on each top N", "r²SCAN+rVV10": -2.6, "HSE06-D3(BJ)": -2.63, "rev-vdW-DF2": -2.35, "RPBE": -1.36}, {"member": "Si(100)-(2×1), with one NH₂ and one H on each dimer, and every NH₂ on the same side of the row", "r²SCAN+rVV10": -2.15, "HSE06-D3(BJ)": -2.12, "rev-vdW-DF2": -2.03, "RPBE": -1.48}, {"member": "Si(100)-(2×1), with one OH and one H on each dimer, and every OH on the same side of the row", "r²SCAN+rVV10": -2.58, "HSE06-D3(BJ)": -2.51, "rev-vdW-DF2": -2.45, "RPBE": -1.9}, {"member": "Si(110), with one H on each top Si atom", "r²SCAN+rVV10": -0.64, "CCSD(T) on a cluster": -0.68, "HSE06-D3(BJ)": -0.8, "rev-vdW-DF2": -0.67, "RPBE": -0.28, "ωB97M-V on a cluster": -0.61}, {"member": "Si(111), with one H on each top Si atom", "r²SCAN+rVV10": -0.69, "CCSD(T) on a cluster": -0.74, "HSE06-D3(BJ)": -0.86, "rev-vdW-DF2": -0.74, "RPBE": -0.39, "ωB97M-V on a cluster": -0.67}, {"member": "Si(111), with one OH on each top Si atom", "note": "Its own record lists a doubt.", "r²SCAN+rVV10": -2.51, "HSE06-D3(BJ)": -2.39, "rev-vdW-DF2": -2.35, "RPBE": -1.61}, {"member": "aminated monoclinic HfO₂(001), with 3.8 bridging NH₂ and 3.8 bridging OH per nm²", "r²SCAN+rVV10": -2.31, "HSE06-D3(BJ)": -2.37, "rev-vdW-DF2": -2.06, "RPBE": -1.31}, {"member": "amorphous SiO₂ with 4.1 OH per nm²", "note": "It lies at whichever site of one amorphous patch its own search chose, so a difference from another member can be that of their sites.", "r²SCAN+rVV10": -2.75, "HSE06-D3(BJ)": -2.64, "rev-vdW-DF2": -2.55, "RPBE": -2.1}, {"member": "amorphous Si₃N₄ with 4.3 NH₂ and 4.3 NH per nm²", "note": "It lies at whichever site of one amorphous patch its own search chose, so a difference from another member can be that of their sites.", "r²SCAN+rVV10": -2.6, "HSE06-D3(BJ)": -2.64, "rev-vdW-DF2": -2.45, "RPBE": -1.67}, {"member": "chlorinated α-Al₂O₃(0001), with 5.1 terminal Cl and 5.1 bridging OH per nm²", "r²SCAN+rVV10": -1.93, "HSE06-D3(BJ)": -1.97, "rev-vdW-DF2": -1.83, "RPBE": -0.32}, {"member": "hydroxylated bixbyite In₂O₃(111), with 3.4 bridging OH per nm²", "note": "Its own record lists a doubt. Its barrier is out of a deeper well, in which a bond has already changed.", "r²SCAN+rVV10": -3.17, "HSE06-D3(BJ)": -3.22, "rev-vdW-DF2": -2.95, "RPBE": -2.34}, {"member": "hydroxylated monoclinic HfO₂(001), with 7.6 bridging OH per nm²", "r²SCAN+rVV10": -3.35, "HSE06-D3(BJ)": -3.31, "rev-vdW-DF2": -3.03, "RPBE": -2.04}, {"member": "hydroxylated wurtzite ZnO(0001), with 5.6 bridging OH per nm²", "note": "Its own record lists a doubt.", "r²SCAN+rVV10": -3.21, "HSE06-D3(BJ)": -3.2, "rev-vdW-DF2": -2.98, "RPBE": -2.45}, {"member": "hydroxylated α-Al₂O₃(0001), with 5.1 terminal OH and 5.1 bridging OH per nm²", "note": "Its own record lists a doubt.", "r²SCAN+rVV10": -3.07, "HSE06-D3(BJ)": -3.0, "rev-vdW-DF2": -2.87, "RPBE": -2.22}, {"member": "α-cristobalite SiO₂(101) with 2.4 OSiMe₃ and 2.4 OH per nm²", "note": "Its own record lists a doubt.", "r²SCAN+rVV10": -2.19, "CCSD(T) on a cluster": -2.26, "HSE06-D3(BJ)": -2.15, "rev-vdW-DF2": -2.07, "RPBE": -1.14, "ωB97M-V on a cluster": -2.21}, {"member": "α-cristobalite SiO₂(101) with 4.9 NH₂ per nm²", "r²SCAN+rVV10": -2.19, "HSE06-D3(BJ)": -2.11, "rev-vdW-DF2": -2.02, "RPBE": -1.4}, {"member": "β-Si₃N₄(0001) with 6.0 OH and 6.0 NH per nm²", "note": "In RPBE another of its products lies lower.", "r²SCAN+rVV10": -2.22, "HSE06-D3(BJ)": -2.19, "rev-vdW-DF2": -2.01, "RPBE": -1.19}, {"member": "β-Si₃N₄(10-10) with 4.5 NH₂ and 4.5 NH per nm²", "r²SCAN+rVV10": -2.46, "HSE06-D3(BJ)": -2.48, "rev-vdW-DF2": -2.31, "RPBE": -1.75, "ωB97M-V on a cluster": -2.47}], "agreement": {"margin": 0.03, "all methods but CCSD(T) on a cluster and RPBE and ωB97M-V on a cluster": {"on_each_member's_sign": {"agree": 21, "disagree": 0}, "on_each_pair's_order": {"agree": 189, "disagree": 3, "too_close_to_tell": 18}}, "all methods": {"on_each_member's_sign": {"agree": 20, "disagree": 1}, "on_each_pair's_order": {"agree": 175, "disagree": 23, "too_close_to_tell": 12}}, "HSE06-D3(BJ) against r²SCAN+rVV10": {"on_each_member's_sign": {"agree": 21, "disagree": 0}, "on_each_pair's_order": {"agree": 193, "disagree": 1, "too_close_to_tell": 16}, "mean_difference": -0.00429, "mean_absolute_difference_as_percent_of_the_mean_size": 3.1, "mean_absolute_difference_in_changes_between_members_as_percent_of_their_mean_size": 11.5}, "rev-vdW-DF2 against r²SCAN+rVV10": {"on_each_member's_sign": {"agree": 21, "disagree": 0}, "on_each_pair's_order": {"agree": 197, "disagree": 0, "too_close_to_tell": 13}, "mean_difference": 0.153, "mean_absolute_difference_as_percent_of_the_mean_size": 7.3, "mean_absolute_difference_in_changes_between_members_as_percent_of_their_mean_size": 12.2}, "RPBE against r²SCAN+rVV10": {"on_each_member's_sign": {"agree": 20, "disagree": 1}, "on_each_pair's_order": {"agree": 183, "disagree": 18, "too_close_to_tell": 9}, "mean_difference": 0.848, "mean_absolute_difference_as_percent_of_the_mean_size": 36.9, "mean_absolute_difference_in_changes_between_members_as_percent_of_their_mean_size": 39.6}, "ωB97M-V on a cluster against r²SCAN+rVV10": {"on_each_member's_sign": {"agree": 6, "disagree": 0}, "on_each_pair's_order": {"agree": 14, "disagree": 0, "too_close_to_tell": 1}, "mean_difference": -0.00333, "mean_absolute_difference_as_percent_of_the_mean_size": 1.4, "mean_absolute_difference_in_changes_between_members_as_percent_of_their_mean_size": 2.1}, "CCSD(T) on a cluster against r²SCAN+rVV10": {"on_each_member's_sign": {"agree": 5, "disagree": 0}, "on_each_pair's_order": {"agree": 10, "disagree": 0}, "mean_difference": -0.076, "mean_absolute_difference_as_percent_of_the_mean_size": 6.1, "mean_absolute_difference_in_changes_between_members_as_percent_of_their_mean_size": 3.6}}}]}